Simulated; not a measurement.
{"formula": "C14H14F3NO3", "space_group": "P-1", "property": "Bader charges", "method": {"name": "r²SCAN+rVV10, with Bader's analysis of the density", "program": "our DFT code", "known_error": "In our tests on over 100 crystals, our DFT code's and VASP's mean charges of an element differed by 0.01 e in the median, and by about 0.3 e at most, in perchlorates, where our DFT code's match a calculation with all the electrons."}, "notes": ["Sites are numbered by element in the order of the structure's list, and are given only where an element's atoms differ by 0.05 e or more.", "A Bader charge is not an oxidation state: in a salt it's usually smaller, and in an alloy it also counts how the atoms share the space.", "Our own script averages the atoms' charges, and gives any maximum of the density on a bond between two like atoms of a non-metal or metalloid to those atoms.", "The remaining notes are on the crystal's structure and ground state.", "In a crystal of molecules, the gap in r²SCAN+rVV10 was typically 35 to 45% narrower than by G₀W₀ in our tests."], "structure": {"cell": {"a": 7.663, "b": 9.74, "c": 9.948, "alpha": 117.91, "beta": 88.4, "gamma": 105.01}, "sites": [["C", "2i", -0.0004, 0.2384, 0.2707], ["C", "2i", 0.0487, 0.7966, 0.877], ["C", "2i", 0.0344, 0.3143, 0.0726], ["C", "2i", 0.1486, 0.8446, 0.1666], ["C", "2i", 0.1304, 0.381, 0.3723], ["C", "2i", 0.168, 0.4563, 0.1705], ["C", "2i", 0.1662, 0.4036, 0.5233], ["C", "2i", 0.2153, 0.4893, 0.3174], ["C", "2i", 0.2863, 0.5254, 0.6433], ["C", "2i", 0.2938, 0.0742, 0.6032], ["C", "2i", 0.305, 0.5218, 0.7833], ["C", "2i", 0.3903, 0.1418, 0.7662], ["C", "2i", 0.4207, 0.6785, 0.6615], ["C", "2i", 0.4918, 0.2374, 0.1722], ["H", "2i", 0.0692, 0.8464, 0.6905], ["H", "2i", 0.1078, 0.9548, 0.2001], ["H", "2i", 0.0849, 0.3069, 0.5434], ["H", "2i", 0.1514, 0.9079, 0.9491], ["H", "2i", 0.1691, 0.8307, 0.2665], ["H", "2i", 0.2346, 0.5395, 0.1293], ["H", "2i", 0.2745, 0.8507, 0.1127], ["H", "2i", 0.2309, 0.4279, 0.8096], ["H", "2i", 0.319, 0.6002, 0.389], ["H", "2i", 0.3442, 0.2132, 0.1609], ["H", "2i", 0.355, 0.7566, 0.6437], ["H", "2i", 0.4659, 0.6668, 0.9925], ["H", "2i", 0.475, 0.8762, 0.8981], ["H", "2i", 0.4781, 0.3479, 0.4196], ["O", "2i", -0.0068, 0.2953, 0.933], ["O", "2i", 0.3735, 0.0448, 0.8161], ["O", "2i", 0.4688, 0.2906, 0.8292], ["N", "2i", 0.4271, 0.6475, 0.8833], ["F", "2i", 0.1381, 0.1186, 0.6154], ["F", "2i", 0.2464, 0.9115, 0.5232], ["F", "2i", 0.3937, 0.1294, 0.5164]], "relaxed_in": "r²SCAN+rVV10", "starting_structure": "a measured one from the Crystallography Open Database"}, "values": {"mean_charges_e": {"C": 0.39, "H": 0.11, "O": -1.22, "N": -1.3, "F": -0.68}, "charges_of_unlike_sites_e": {"C1": -0.04, "C2": -0.03, "C3": 0.53, "C4": 0.44, "C5": 0.0, "C6": -0.01, "C7": -0.02, "C8": -0.04, "C9": 0.0, "C10": 1.81, "C11": 0.62, "C12": 1.87, "C13": -0.01, "C14": 0.33, "H1": 0.08, "H2": 0.04, "H3": 0.07, "H4": 0.08, "H5": 0.07, "H6": 0.1, "H7": 0.06, "H8": 0.16, "H9": 0.08, "H10": 0.06, "H11": 0.08, "H12": 0.55, "H13": 0.08, "H14": 0.05, "O1": -1.15, "O2": -1.26, "O3": -1.26}, "mean_basin_volumes_Å3": {"C": 9.0, "H": 5.7, "O": 16.8, "N": 13.4, "F": 14.7}}, "ground_state": {"method": "r²SCAN+rVV10", "program": "our DFT code", "energy_above_hull_meV_per_atom": 262, "magnetic_order": "none"}, "notes_on_the_results": {"notes": ["The remaining notes are on the crystal's structure and ground state.", "Its volume ends 9% smaller than in the measured structure from which it began. The calculation leaves out thermal and zero-point expansion."]}, "run_times": {"this_property": ["Our DFT code, r²SCAN+rVV10 single point with Bader charges (70 atoms, 64 k-points): 37 s on 16 vCPUs (Intel Xeon)."]}}